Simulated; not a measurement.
{"formula": "RbBiMnI6", "space_group": "P312", "property": "band gap", "method": {"name": "HSE06, without phonons or spin–orbit coupling, but for the values that name the coupling", "program": "dft", "known_error": "In our tests on 44 magnetic insulators of 3d metals, HSE06 missed the measured gap, mostly an edge of absorption, by 0.7 eV on average, and was usually too wide."}, "notes": ["Whether the gap is direct is judged in the zone of the magnetic cell, which is twice as large as the crystal's primitive cell and folds its bands.", "Excitations within a partly filled d shell can absorb light far below this gap.", "That is with the moments along c, and is only an estimate, since a magnet's band edges may be other states in the two methods.", "The remaining notes are on the crystal's structure and ground state.", "r²SCAN+U+rVV10 can choose the wrong magnetic order, or give one to a crystal that really has none."], "caution": "The crystal's structure or ground state is in some doubt; see the notes after the results.", "structure": {"cell": {"a": 7.744, "c": 7.7}, "sites": [["Rb", "1a", 0, 0, 0], ["Bi", "1d", "1/3", "2/3", 0.5], ["Mn", "1f", "2/3", "1/3", 0.5], ["I", "6l", 0.3797, 0.016, 0.2741]], "relaxed_in": "r²SCAN+U+rVV10 (U = 1.7 eV on Mn)", "starting_structure": "a calculated one from the Alexandria database"}, "values": {"band_gap_eV": 3.45, "gap_type": "indirect, but nearly direct", "least_direct_gap_eV": 3.46, "band_gap_with_spin_orbit_eV": 2.42, "sizes_of_the_largest_moments_within_atomic_spheres_μB": {"Mn": 4.63}}, "ground_state": {"method": "r²SCAN+U+rVV10", "program": "dft", "energy_above_hull_meV_per_atom": 41, "band_gap_eV": 2.95, "band_gap_with_spin_orbit_eV": 1.92, "magnetic_order": "antiferromagnetic"}, "notes_on_the_results": {"notes": ["The gap with spin–orbit coupling is HSE06's, less the 1.03 eV that the coupling takes from the gap in r²SCAN+U+rVV10 on this structure.", "The remaining notes are on the crystal's structure and ground state.", "The spins lie 7.7 Å or more apart and hardly couple, so they would be paramagnetic at all but the lowest temperatures.", "The ground state's band edges weren't searched for again with spin–orbit coupling, so its gap with that may be too wide."]}, "run_times": {"this_property": ["HSE06 single point with band energies (18 atoms, 12 k-points, bands at 5 k-points, spin-polarised): 2.9 min on 32 vCPUs (Intel Xeon).", "PBEsol+U single point (18 atoms, 4 k-points, spin-polarised): 22 s on 4 vCPUs (Intel Xeon).", "HSE06 single point (18 atoms, 12 k-points, spin-polarised): 64 s on 32 vCPUs (Intel Xeon).", "Together these used 2.1 vCPU-hours."]}}